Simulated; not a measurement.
{"material": "amorphous Nb₅₀La₃₅Hf₁₅ oxide", "nominal_atomic_percent": {"Hf": 4.88, "La": 11.38, "Nb": 16.26, "O": 67.48}, "how_its_cells_were_made": "The learned potential PET-MAD-S 1.6 cooled 6 melts of about 102 atoms (starting temperature 3800 to 4300 K) at 83 to 94 K/ps, with its pressure corrected to DFT's, to 45% of their starting temperature, and then to 300 K in a few ps. VASP, in r²SCAN+rVV10 without spin, then relaxed each glass's atoms and volume at 0 K. Springs kept the hot anions from pairing. So fast a quench leaves more disorder than a real glass has, and the composition may really crystallise or unmix.", "cells": 6, "density": {"method": "The volume that VASP's r²SCAN+rVV10 gave after the learned potential's quench.", "known_error": "It was 4% from the measured density (root mean square) in 45 oxide glasses and dense films.", "g_per_cm3": 5.93}, "thermal_conductivity": {"method": "Calculated by the harmonic theory of Allen and Feldman, in r²SCAN+rVV10 without spin, by our plane-wave PAW DFT code. That relaxed each cell's atoms again at its volume, to 0.003 eV/Å, and found its force constants by perturbation theory, at 500 eV and Γ. They were interpolated to 4×4×4 wavevectors, with the long-ranged forces of the Born charges. A mode's diffusivity sums its couplings to the others by the heat flux, and we gave that sum's delta function a Gaussian's standard deviation of 0.98 to 1 meV, which is four spacings of the lower half of the modes. The modes have Bose–Einstein statistics, and the structure is frozen at every temperature. Anharmonicity, the long free paths of sound waves, any electrons' heat and a film's interfaces are left out.", "known_error": "It usually reads low, and it failed its check on films. For about 55 bulk oxide glasses at room temperature, it gave a median 0.8 of the measured value, and 0.65 to 1.1 for eight in ten. About a quarter of those were measured as diffusivities, which we multiplied by our own heat capacities. For 19 oxide and nitride films the median was 0.8 too, but that range was 0.5 to 1.6, and it predicted the changes between one laboratory's films no better than assuming none. In–Zn and In–Ga–Zn oxides read 0.45 to 0.75, and no oxide of Hf or Zr could be checked. Other temperatures are nearly unchecked, and the cold values can be much lower still, as Si₃N₄'s was at 100 K.", "numerical_tests": "In tests on three to fourteen oxide cells each, other k-points, a higher cutoff or HSE06 moved the value at 300 K by under 2%. Twice the atoms moved Al₂O₃'s by 2%, and SiO₂'s by −1 ± 8%. VASP's force constants, with our own sum, agreed within 3% in two cells.", "cautions": ["Some of these results are doubtful; see the notes after them."], "at_300_k_w_per_m_k": 0.731, "its_standard_error_over_the_cells": 0.01, "by_cell_at_300_k_w_per_m_k": {"1": 0.791, "2": 0.699, "3": 0.74, "4": 0.711, "5": 0.731, "6": 0.713}, "thermal_diffusivity_at_300_k_mm2_per_s": 0.324, "by_temperature_w_per_m_k": {"100 K": 0.382, "150 K": 0.515, "200 K": 0.611, "250 K": 0.681, "300 K": 0.731, "400 K": 0.794, "500 K": 0.83, "600 K": 0.851}, "notes_on_the_results": {"cautions": ["In cells 2 and 3, some interpolated modes away from Γ are imaginary, and are left out."]}}, "minimum_thermal_conductivity": {"method": "Cahill and Pohl's formula, for comparison, with the speeds of sound from Voigt's averages of VASP's r²SCAN+rVV10 elastic constants. For those a learned potential proposed how the ions follow a strain.", "known_error": "For about 75 oxides and nitrides, the value at 300 K was a median 1.0 times the measured one, and 0.7 to 1.6 for eight in ten. Such cells' Young's moduli average about a fifth under the measured ones, so the speeds are probably a tenth low.", "longitudinal_and_transverse_speeds_km_per_s": [4.57, 2.32], "at_300_k_w_per_m_k": 0.8, "at_high_temperature_w_per_m_k": 0.88}, "thermodynamics": {"method": "Our harmonic sums over the same r²SCAN+rVV10 modes of our DFT code, at constant volume.", "known_error": "They weren't checked against measurements. They leave out anharmonicity, expansion, the glass transition and the configurational entropy.", "heat_capacity_j_per_g_k": {"100 K": 0.171, "150 K": 0.249, "200 K": 0.307, "250 K": 0.35, "300 K": 0.381, "400 K": 0.421, "500 K": 0.444, "600 K": 0.458}, "vibrational_entropy_at_300_k_j_per_k_and_mole_of_atoms": 21.5, "zero_point_energy_mev_per_atom": 65.2}, "vibrations": {"method": "Our sums over the same harmonic r²SCAN+rVV10 modes and Allen–Feldman diffusivities of our DFT code, with the cells pooled. A participation ratio is 1 where all atoms share a mode's energy equally.", "known_error": "They weren't checked against measurements. In four cells of various glasses, VASP's wavenumbers agreed within about 5 cm⁻¹ (root mean square). So small a cell describes the lowest band poorly, and overstates a localised mode's participation ratio.", "columns": ["per cent of the modes", "their mean diffusivity in mm²/s", "per cent of the conductivity at 300 K", "their mean participation ratio at Γ", "per cent of the infrared intensity at Γ, by the Born charges of every cell"], "by_wavenumber_per_cm": {"0 to 50": [2.5, 0.736, 7.3, 0.2, 0.2], "50 to 100": [8.9, 0.465, 16.4, 0.23, 1.3], "100 to 150": [10.2, 0.37, 14.8, 0.31, 3.5], "150 to 200": [9.5, 0.306, 11.1, 0.41, 5.9], "200 to 250": [9.2, 0.269, 9.0, 0.42, 5.9], "250 to 300": [8.4, 0.265, 7.8, 0.39, 8.0], "300 to 350": [7.8, 0.277, 7.1, 0.38, 11.1], "350 to 400": [7.0, 0.274, 6.0, 0.35, 9.3], "400 to 450": [6.3, 0.259, 4.7, 0.31, 7.3], "450 to 500": [5.2, 0.263, 3.7, 0.27, 7.9], "500 to 550": [4.4, 0.261, 2.8, 0.23, 7.3], "550 to 600": [4.3, 0.277, 2.6, 0.23, 8.1], "600 to 650": [3.9, 0.286, 2.2, 0.23, 8.1], "650 to 700": [2.8, 0.336, 1.7, 0.25, 6.9], "700 to 750": [2.5, 0.349, 1.4, 0.25, 3.8], "750 to 800": [2.3, 0.248, 0.8, 0.19, 1.6], "800 to 850": [2.9, 0.147, 0.5, 0.12, 2.4], "850 to 900": [1.3, 0.121, 0.2, 0.07, 1.0], "900 to 950": [0.4, 0.059, 0.0, 0.03, 0.5], "950 to 1000": [0.1, 0.03, 0.0, 0.04, 0.1]}}, "dielectric_response": {"method": "Perturbation theory in r²SCAN+rVV10 by our DFT code, on a shifted 2×2×2 mesh, with the ions' part from the harmonic modes at Γ. One soft mode can dominate that part in a cell, so these are medians over every cell.", "known_error": "These weren't themselves checked against measurements. In 356 oxide cells both constants were a median 2% above those of a method in VASP, whose static constant erred by about 25% against measured oxides. That one was 1.6 to 1.8 times too high for five of nine films with much La or Zr, and only 0.4 to 0.6 of the four highest measured constants, those of Nb₂O₅, SrTa₂O₆, LaLuO₃ and a bismuth borate.", "electronic_dielectric_constant": 4.41, "static_dielectric_constant": 23.9, "mean_born_charges_e": {"Hf": 5.18, "La": 4.44, "Nb": 5.62, "O": -2.48}}, "run_times": ["r²SCAN+rVV10 relaxation, perturbation theory with a field and Allen–Feldman sums in our DFT code, 6 runs (101 to 102 atoms): 657 to 853 s each on 16 vCPUs (AMD EPYC)."]}